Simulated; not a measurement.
{"formula": "NaNO2", "space_group": "Imm2", "property": "relaxed structure and ground state", "method": {"name": "r²SCAN", "program": "VASP 6.6.1", "in_general": "The crystal is relaxed with density functional theory in VASP, a plane-wave PAW code, using r²SCAN, a meta-GGA functional, with spin. DFT starts from a learned potential's guess (PET-MAD or PET-OMat) where that lies near the starting structure, and from the starting structure too where the guess goes far. A few collinear magnetic orders are tried wherever a moment survives, and the relaxation keeps the starting symmetry unless such an order lowers it. All this is at 0 K, for perfectly ordered crystals, without zero-point energy, spin–orbit coupling, a Hubbard U or long-range dispersion forces. VASP gives the energies, forces and stresses, and our own optimiser moves the atoms and the cell, with the stress corrected for the finite cutoff."}, "structure": {"cell": {"a": 3.481, "b": 5.376, "c": 5.501}, "sites": [["Na", "2a", 0, 0, 0], ["N", "2a", 0, 0, 0.4639], ["O", "4d", 0, 0.1966, 0.5878]], "relaxed_in": "r²SCAN", "starting_structure": "a measured one from the Crystallography Open Database", "before_relaxation": {"space_group": "Imm2", "cell": {"a": 3.502, "b": 5.379, "c": 5.521}, "sites": [["Na", "2a", 0, 0, 0], ["N", "2a", 0, 0, 0.4656], ["O", "4d", 0, 0.1965, 0.5883]]}}, "values": {"volume_Å3_per_atom": 12.87, "density_g_per_cm3": 2.23, "formation_energy_eV_per_atom": -0.936, "cohesive_energy_eV_per_atom": 3.8, "band_gap_eV": 2.85, "least_direct_gap_eV": 3.02, "magnetic_order": "none"}, "measured": ["Measured at 30 K: a = 3.502 Å, b = 5.379 Å and c = 5.521 Å (Gohda et al., Acta Crystallographica B, 2000; COD 2101996). The relaxed volume is 1.0% smaller. In the measured cell, the relaxed fractional coordinates put every atom within 0.01 Å of its measured place."], "notes_on_the_results": {"notes": ["Relaxed NaNO₂: space group Imm2, 4 atoms in the primitive cell, 12.87 Å³ per atom, 2.23 g/cm³", "Neighbours: Na has 6 O (4 at 2.43 and 2 at 2.50 Å) and 1 N at 2.55 Å [1 more N at 2.95 Å]. N has 2 O at 1.26 Å (114° apart) and 1 Na at 2.55 Å. O has 1 N at 1.26 Å and 3 Na (2 at 2.43 and 1 at 2.50 Å). The shortest Na–Na distance is 3.48 Å.", "Formation energy: −0.936 eV per atom, from bcc Na (space group Im-3m), N₂ molecules and O₂ molecules.", "Magnetism: no moments survive from a start with parallel spins.", "Band gap (r²SCAN): 2.85 eV, indirect, from the zone-boundary point k = (0.5, 0.5, 0.5) to a point near k = (0.44, 0, 0). The least direct gap is 3.02 eV, at a point near k = (0.47, 0.04, 0). Here k is in the reciprocal axes of the conventional cell."]}, "run_times": {"this_calculation": ["The learned potential PET-MAD, first guess at the structure, which DFT may not use (4 atoms): 13 s on 4 vCPUs (Intel Xeon).", "VASP, r²SCAN single point, 2 runs (4 atoms): 36 s (96 k-points, spin-polarised, light settings) and 62 s (384 k-points) on 4 vCPUs (AMD EPYC).", "The learned potential PET-OMat, finite-difference Hessian to precondition DFT's relaxation (4 atoms): 9 s on 4 vCPUs (AMD EPYC).", "VASP, r²SCAN relaxation (4 atoms, 96 k-points, 3 steps): 70 s on 4 vCPUs (AMD EPYC).", "VASP, r²SCAN single point with band energies (4 atoms, 180 k-points, bands at 232 k-points): 1.9 min on 4 vCPUs (AMD EPYC).", "Together these used 20 vCPU-minutes."]}}